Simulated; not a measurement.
{"title": "Selective deposition: H₂ [hydrogen] on what Mo(CO)₆ [hexacarbonylmolybdenum] leaves on amorphous SiO₂ with 4.1 OH per nm²", "notation": "A star marks what is bound to the surface. CO is carbonyl. Where an atom is called the face's, it may be the fragment's.", "series": [{"series": "Selective deposition: H₂ [hydrogen] on what Mo(CO)₆ [hexacarbonylmolybdenum] leaves on each surface", "what_changes": "the surface"}, {"series": "Selective deposition: H₂ [hydrogen] on what each precursor leaves on amorphous SiO₂ with 4.1 OH per nm²", "what_changes": "the precursor"}, {"series": "Selective deposition: each co-reactant on what Mo(CO)₆ [hexacarbonylmolybdenum] leaves on amorphous SiO₂ with 4.1 OH per nm²", "what_changes": "the co-reactant"}], "method": {"slab": "The slab was cut from a glass that the learned potential PET-MAD-S 1.6 quenched from the melt, and that r²SCAN+rVV10 relaxed to zero stress. Its lower part is held, and the cut bonds there are capped with H or OH. That potential chose which silanols to condense, and annealed the top, and r²SCAN+rVV10 then chose among several forms. It carries the product of the fastest first reaction that was found, Mo(CO)₆ → Mo(CO)₅* + CO. For this record DFT relaxed all but the 34 held atoms of the slab's 112 (MoSi₂₉C₅H₁₂O₆₅), in a periodic cell of 12.05 by 12.04 Å at 91° (1.45 nm²) that is 27.5 Å high.", "dft": "Plane-wave PAW DFT, with a cutoff of 540 eV (around which the plane waves fade out), the Γ point alone, Gaussian smearing of 0.01 eV and a dipole correction. Each gas is one molecule in a box, at the same cutoff. Structures were converged on r²SCAN+rVV10's own forces, to 0.03 eV/Å unless a doubt says otherwise, by our optimiser, in which a learned potential only chooses the next point. Each energy is then a single point with a search for lower electronic states, magnetic ones included. The values in HSE06-D3(BJ), optB88-vdW, rev-vdW-DF2 and ωB97M-V are such single points on r²SCAN+rVV10's structures, and not those methods' own minima or saddles.", "search_for_poses": "The bound state is the lowest unreacted one that the searches for reactions met, so only places near the reacting sites were tried.", "search_for_reactions": "The sorts of reaction were chosen by rule, from the molecule's groups and the face's sites. Each was searched with the potential PET-MAD (PET-MAD-S 1.6, learned from r²SCAN without spin), with D3(BJ) added, from many docked starts at a few sites of each kind, by climbing from half-made bonds and by driving them. A second search with a learned potential proposed further paths. DFT followed the likeliest paths of the likeliest sorts, going by their tops and by how firmly their products are held. A product is its own path's, where one was joined, and a lower one may lie at another site. A saddle has a negative curvature in DFT, and was followed down on both sides. No barrier was searched for between the gas, the bound state and a path's own start. A lower path, or another reaction altogether, may exist.", "warnings": "The optimiser's points go through the program's interface for dynamics, which can warn of a trajectory's energy whenever the search jumps to an unrelated structure. A real change of electronic state at a given structure shows against its single point, and is then listed as a doubt.", "states": "All of these are r²SCAN+rVV10's, unless a key names another method. An atom's number is its place in the cell, and a bonded neighbour is any atom within about 1.3 times the sum of the covalent radii, which at a saddle can be a mere contact. Energies count from the surface before the step, with any arriving gas far away. An imaginary wavenumber is from DFT's curvature along a direction that the optimiser's model gave, so its size is a lower limit. A slab's gap and edges are those of the whole thin slab at its k-points, surface states and underside included, so they aren't the material's own. Where a molecule has no bound empty level, its LUMO is a state of its box. The dipole is the whole cell's, and is positive where its positive end is on top. Lists of vibrations hold the other atoms still, and so can give a smaller imaginary one. Positions are those of the molecule and the atoms that hold it, with the vacuum along +z."}, "known_errors": ["This method's transition states missed our check against measurements: r²SCAN+rVV10 put 18 of 19, mostly of small molecules on silicon and metals, lower against the gas than experiments do, and was off by 0.38 eV on average (76% of their mean size, or 3.7 decades in a rate at 250 °C), and rev-vdW-DF2 by 0.30 eV (59%). A second check judged r²SCAN+rVV10's mean errors by pass marks that we fixed beforehand. Its measurements are mostly of small molecules, and its desorptions mostly of weakly bound ones, near 200 K. The 55 free-energy barriers to desorption from metals were 22% off, mostly too high, which passes, but is no better than guessing one value for all (rev-vdW-DF2 was 30% off, mostly too low, and misses). Without Au and Ag r²SCAN+rVV10's error is 32%, which would miss. The 31 on bare oxides and graphite were 18% off, which passes (rev-vdW-DF2 was 29% off, and misses). The 20 prefactors of desorption were 1.5 decades off, mostly too high, which only just passes, but is no better than guessing one value for all. The 16 free-energy barriers to a first reaction on metals were 26% off, mostly too low, which misses (rev-vdW-DF2 was 26% off, mostly too low, and misses). The 14 free-energy barriers to a layer's decomposition on metals were 51% off, mostly too high, which misses, and is no better than guessing one value for all (rev-vdW-DF2 was 50% off, and misses). The worst was four times too high, in a perfect layer that left its fragments no free site, and 3 more layers gave no value. The 10 chances that a precursor reacts at a collision were 4.2 decades off, too high in 8, which misses, and is no better than guessing one value for all (rev-vdW-DF2 was 4.0 decades off, too high in 8, and misses). About half of those references are our estimates from the dose that saturates a face, whereas the calculation is for its best site. The 12 chances that H₂ or CH₄ reacts at a collision with a metal were 1.6 decades off, too high in 12, which passes (rev-vdW-DF2 was 1.0 decades off, too high in 10, and passes). The 43 full layers' densities were 27% off, which misses. On metals the outcome was right for 42 of 43 molecules that react on heating, and 18 of 27 that leave whole, which misses. Another 5 of its slowest cases hadn't ended. No rate was checked for a precursor of Mo, Ru or Hf, on a native oxide, or for any precursor on a layer.", "In r²SCAN+rVV10, 39 bound states moved by 0.02 eV on average (1% of the binding), and by 0.2 eV at most. The tops of 34 fastest reactions moved by 0.11 eV (11% of the barrier): four were lower by 0.1 to 0.5 eV, and three were higher, the worst by 0.8 and 1.2 eV. Once a slower reaction's top fell by 0.5 eV, which made it the fastest. Both searches share their potentials and their rules for sites, so they can miss the same path.", "Outside the rates, energies are electronic ones, extrapolated to no smearing, with no zero-point, thermal or entropy terms and no spin–orbit coupling. They hold for this slab and coverage, and the slab's size wasn't varied for this case.", "The face is one ideal slab, without steps, defects or impurities other than any that its description names, and it carries one such molecule in each cell.", "These are calculated steps on ideal slabs, and no forecast of whether or where a film grows, even where the methods agree. A rule that we built on such steps called 22 of 50 published cases of selective deposition rightly (44%), where always saying “no selectivity” gets 25.", "The SiO₂ slab isn't in its lowest form. The values here count from the slab as it was prepared, unless they say otherwise."], "doubts": ["This is one patch of 1.5 nm² of one glass, whose sites differ from each other and from other patches'. It has strained small rings, and hollows about 5 Å deep.", "Some of these results are doubtful; see the notes after them."], "binding": {"value": {"quantity": "adsorption energy, which is negative where it binds. With its sign turned it's the barrier to desorption, if none lies in the way of adsorption", "eV": {"r²SCAN+rVV10": -0.07, "HSE06-D3(BJ)": -0.1, "optB88-vdW": -0.1, "rev-vdW-DF2": -0.12, "ωB97M-V": -0.05}, "agreement": "The slab's 5 methods with dispersion agree on the sign, and span 0.07 eV, about a value near zero."}, "held_by": "no bond or hydrogen bond, going by distances", "shortest_distances_Å": {"its H to the face's Si": 3.43}, "states": {"the surface alone": {"bonded_neighbours_Å": {"Si69": "O77 1.60, O76 1.60, O90 1.63, O58 1.65", "O76": "Si69 1.60, Si67 1.61"}, "bader_charges_e": {"Si69": 3.35, "O76": -1.66}, "gap_eV": {"r²SCAN+rVV10": 3.05, "HSE06-D3(BJ)": 3.78}, "band_edges_from_the_vacuum_eV": {"r²SCAN+rVV10": {"highest_filled": -6.22, "lowest_empty": -3.17}, "HSE06-D3(BJ)": {"highest_filled": -6.56, "lowest_empty": -2.78}}, "dipole_e_Å": -0.64}, "the free molecule": {"bonded_neighbours_Å": {"H113": "H114 0.74"}, "bader_charges_e": {"H113": 0.0}, "homo_lumo_gap_eV": {"r²SCAN+rVV10": 10.91, "HSE06-D3(BJ)": 11.49}}, "the bound molecule": {"bonded_neighbours_Å": {"Si69": "O76 1.60, O77 1.60, O90 1.63, O58 1.65", "O76": "Si69 1.60, Si67 1.61", "H113": "H114 0.74"}, "bader_charges_e": {"Si69": 3.34, "O76": -1.67, "H113": 0.01, "sum over the atoms from the gas": 0.0}, "gap_eV": {"r²SCAN+rVV10": 3.04, "HSE06-D3(BJ)": 3.77}, "dipole_e_Å": -0.77}}, "vibrations": {"method": "r²SCAN+rVV10, harmonic, with imaginary wavenumbers written as negative", "moving_atoms": "H2", "zero_point_energy_less_the_reactants_eV": 0.03, "wavenumbers_per_cm": [4408, 158, 135, 78, 49, 33]}, "positions_Å": "O58 6.04 -0.74 12.71; Si67 3.56 -1.77 13.96; Si69 6.15 -0.80 14.36; O76 4.77 -1.37 14.94; O77 6.26 0.71 14.91; O90 7.33 -1.80 14.84; H113 5.48 -0.54 17.72; H114 6.08 -0.16 17.94"}, "reactions": [{"sort": "displacement of the whole fragment from the face", "equation": "Mo(CO)₅* + H₂ → Mo(CO)₅(H₂), which leaves the face", "reacting_bonds": {"where_the_path's_search_began": "at the grafted Mo", "bonds_to_form": ["Mo102–H114"], "bonds_to_break": ["Mo102–O98"], "pairs_that_the_search_drew_together": ["Mo102–H113"], "bonds_free_to_break_or_stay": ["H113–H114"]}, "outcome": "One saddle was found on the path.", "values": [{"quantity": "barrier, from the bound molecule to the highest saddle", "eV": {"r²SCAN+rVV10": 0.42, "HSE06-D3(BJ)": 0.39, "optB88-vdW": 0.45, "rev-vdW-DF2": 0.44, "ωB97M-V": 0.41}, "agreement": "The slab's 5 methods with dispersion span 0.06 eV, or 14% of r²SCAN+rVV10's value."}, {"quantity": "energy of the highest saddle, from the reactants apart", "eV": {"r²SCAN+rVV10": 0.35, "HSE06-D3(BJ)": 0.29, "optB88-vdW": 0.36, "rev-vdW-DF2": 0.31, "ωB97M-V": 0.36}, "agreement": "The slab's 5 methods with dispersion agree on the sign, and span 0.07 eV, or 20% of r²SCAN+rVV10's value."}, {"quantity": "reaction energy with all the products on the surface, from the reactants apart", "eV": {"r²SCAN+rVV10": 0.01, "HSE06-D3(BJ)": -0.09, "optB88-vdW": 0.09, "rev-vdW-DF2": -0.03, "ωB97M-V": -0.02}, "agreement": "The slab's 5 methods with dispersion disagree on the sign, and span 0.18 eV."}, {"quantity": "reaction energy with the by-product in the gas, from the reactants apart", "eV": {"r²SCAN+rVV10": 0.83, "HSE06-D3(BJ)": 0.88, "optB88-vdW": 1.06, "rev-vdW-DF2": 0.69, "ωB97M-V": 0.79}, "agreement": "The slab's 5 methods with dispersion agree on the sign, and span 0.37 eV, or 45% of r²SCAN+rVV10's value."}, {"quantity": "desorption energy of the by-product, which includes the surface's relaxation afterwards, with no barrier searched for", "eV": {"r²SCAN+rVV10": 0.82, "HSE06-D3(BJ)": 0.97, "optB88-vdW": 0.97, "rev-vdW-DF2": 0.72, "ωB97M-V": 0.81}, "agreement": "The slab's 5 methods with dispersion agree on the sign, and span 0.25 eV, or 30% of r²SCAN+rVV10's value."}], "notes": ["HSE06-D3(BJ)'s values are less sure, since the program warned of the path's end and the leaving gas (dispersion reference change)."], "states": [{"state": "the path's start", "is": "a minimum", "energy_eV": -0.07, "lengths_Å": {"Mo102–H114": 4.36, "Mo102–O98": 2.41, "Mo102–H113": 4.5, "H113–H114": 0.74}, "bonded_neighbours_Å": {"O98": "H99 0.99, Si74 1.63, Mo102 2.41", "Mo102": "C111 1.92, C107 2.03, C103 2.05, C109 2.05, C105 2.06, O98 2.41", "H113": "H114 0.74", "H114": "H113 0.74"}, "bader_charges_e": {"O98": -1.48, "Mo102": 1.46, "H113": 0.01, "H114": 0.0, "sum over the atoms from the gas": 0.0}, "gap_eV": {"r²SCAN+rVV10": 3.04, "HSE06-D3(BJ)": 3.77}, "dipole_e_Å": -0.77}, {"state": "the saddle", "is": "a saddle", "energy_eV": 0.35, "lengths_Å": {"Mo102–H114": 2.65, "Mo102–O98": 3.05, "Mo102–H113": 2.59, "H113–H114": 0.75}, "angles_deg": {"O98–Mo102–H114": 48, "H113–H114–Mo102": 77}, "imaginary_wavenumber_per_cm": 181, "bonded_neighbours_Å": {"O98": "H99 0.99, Si74 1.61", "Mo102": "C111 1.90, C107 2.03, C109 2.05, C103 2.07, C105 2.08", "H113": "H114 0.75", "H114": "H113 0.75"}, "bader_charges_e": {"O98": -1.5, "Mo102": 1.43, "H113": -0.01, "H114": 0.02}, "gap_eV": {"r²SCAN+rVV10": 2.91, "HSE06-D3(BJ)": 3.66}, "dipole_e_Å": -0.57}, {"state": "the path's end", "is": "a minimum", "energy_eV": 0.01, "lengths_Å": {"Mo102–H114": 2.0, "Mo102–O98": 3.74, "Mo102–H113": 1.99, "H113–H114": 0.79}, "bonded_neighbours_Å": {"O98": "H99 0.98, Si74 1.60", "Mo102": "C111 1.95, C107 2.02, C109 2.05, C103 2.06, C105 2.07, H113 1.99, H114 2.00", "H113": "H114 0.79, Mo102 1.99", "H114": "H113 0.79, Mo102 2.00"}, "bader_charges_e": {"O98": -1.5, "Mo102": 1.4, "H113": -0.03, "H114": 0.03}, "gap_eV": {"r²SCAN+rVV10": 3.43, "HSE06-D3(BJ)": 4.19}, "dipole_e_Å": -0.49}, {"state": "the surface after the step", "is": "a minimum", "bonded_neighbours_Å": {"O98": "H99 0.98, Si74 1.59"}, "bader_charges_e": {"O98": -1.49}, "gap_eV": {"r²SCAN+rVV10": 6.22, "HSE06-D3(BJ)": 7.34}, "band_edges_from_the_vacuum_eV": {"r²SCAN+rVV10": {"highest_filled": -8.15, "lowest_empty": -1.93}, "HSE06-D3(BJ)": {"highest_filled": -9.09, "lowest_empty": -1.75}}, "dipole_e_Å": -0.49}, {"state": "the leaving gas", "is": "a molecule of MoC₅H₂O₅", "lengths_Å": {"Mo102–H114": 1.95, "Mo102–H113": 1.95, "H113–H114": 0.8}, "bonded_neighbours_Å": {"Mo102": "H114 1.95, H113 1.95, C111 1.99, C103 2.05, C109 2.05, C107 2.05, C105 2.05", "H113": "H114 0.80, Mo102 1.95", "H114": "H113 0.80, Mo102 1.95"}, "bader_charges_e": {"Mo102": 1.36, "H113": -0.02, "H114": -0.02}, "homo_lumo_gap_eV": {"r²SCAN+rVV10": 3.44, "HSE06-D3(BJ)": 4.19}}], "vibrations_at_its_top": {"method": "r²SCAN+rVV10, harmonic, with imaginary wavenumbers written as negative", "moving_atoms": "C5H5MoO6", "zero_point_energy_less_the_reactants_eV": 0.07, "wavenumbers_per_cm": [4282, 3707, 3609, 3300, 2137, 2067, 2034, 1980, 1907, 1087, 913, 841, 829, 766, 642, 619, 618, 566, 560, 542, 534, 519, 478, 475, 450, 428, 405, 384, 380, 368, 360, 353, 339, 316, 247, 241, 162, 118, 115, 105, 100, 85, 81, 71, 63, 51, 46, 33, 23, 18, -192]}, "positions_Å": {"the saddle": "Si74 7.40 1.87 14.85; O98 7.17 2.81 16.14; H99 7.55 3.72 16.03; Mo102 4.21 3.37 16.62; C103 4.60 3.96 14.68; O104 4.66 4.40 13.63; C105 5.29 4.97 17.39; O106 5.80 5.87 17.86; C107 2.98 1.89 15.99; O108 2.15 1.15 15.69; C109 3.59 2.98 18.54; O110 3.14 2.84 19.58; C111 2.69 4.49 16.48; O112 1.74 5.15 16.38; H113 5.27 1.15 17.44; H114 5.87 1.56 17.64", "the surface after the step": "Si74 7.39 1.85 14.87; O98 7.32 2.75 16.19; H99 7.54 3.70 16.07"}}, {"sort": "displacement of the fragment's CO", "equation": "Mo(CO)₅* + H₂ → Mo(CO)₄(H₂)* + CO", "outcome": "DFT joined no sound path from the reactants to the product. A proposed top converged to a saddle, which wasn't followed down, and is given as an approximate top. The products were searched for apart.", "doubts": ["Some of these results are doubtful; see the notes after them."], "values": [{"quantity": "barrier, from the bound molecule to the approximate top", "eV": {"r²SCAN+rVV10": 1.15, "HSE06-D3(BJ)": 1.1, "optB88-vdW": 1.2, "rev-vdW-DF2": 1.21, "ωB97M-V": 0.97}, "agreement": "The slab's 5 methods with dispersion span 0.24 eV, or 21% of r²SCAN+rVV10's value."}, {"quantity": "energy of the approximate top, from the reactants apart", "eV": {"r²SCAN+rVV10": 1.08, "HSE06-D3(BJ)": 0.99, "optB88-vdW": 1.11, "rev-vdW-DF2": 1.09, "ωB97M-V": 0.91}, "agreement": "The slab's 5 methods with dispersion agree on the sign, and span 0.20 eV, or 19% of r²SCAN+rVV10's value."}, {"quantity": "reaction energy with all the products on the surface, from the reactants apart", "eV": {"r²SCAN+rVV10": 0.83, "HSE06-D3(BJ)": 0.71, "optB88-vdW": 0.83, "rev-vdW-DF2": 0.85, "ωB97M-V": 0.59}, "agreement": "The slab's 5 methods with dispersion agree on the sign, and span 0.26 eV, or 31% of r²SCAN+rVV10's value."}, {"quantity": "reaction energy with the by-product in the gas, from the reactants apart", "eV": {"r²SCAN+rVV10": 0.98, "HSE06-D3(BJ)": 0.86, "optB88-vdW": 1.02, "rev-vdW-DF2": 0.95, "ωB97M-V": 0.73}, "agreement": "The slab's 5 methods with dispersion agree on the sign, and span 0.29 eV, or 30% of r²SCAN+rVV10's value."}, {"quantity": "desorption energy of the by-product, which includes the surface's relaxation afterwards, with no barrier searched for", "eV": {"r²SCAN+rVV10": 0.15, "HSE06-D3(BJ)": 0.15, "optB88-vdW": 0.18, "rev-vdW-DF2": 0.1, "ωB97M-V": 0.14}, "agreement": "The slab's 5 methods with dispersion agree on the sign, and span 0.08 eV, or 53% of r²SCAN+rVV10's value."}], "notes": ["HSE06-D3(BJ)'s values are less sure, since the program warned of the surface after the step and the products together on the surface (dispersion reference change)."], "states": [{"state": "the approximate top", "lengths_Å": {"Mo102–H114": 2.02, "Mo102–C103": 2.93, "Mo102–H113": 2.02, "H113–H114": 0.79}, "bonded_neighbours_Å": {"Mo102": "C109 1.89, C111 1.95, C105 2.05, C107 2.05, H114 2.02, H113 2.02", "C103": "O104 1.13", "H113": "H114 0.79, Mo102 2.02", "H114": "H113 0.79, Mo102 2.02"}, "bader_charges_e": {"Mo102": 1.4, "C103": 1.17, "H113": -0.01, "H114": 0.0}, "gap_eV": {"r²SCAN+rVV10": 2.95, "HSE06-D3(BJ)": 3.72}, "dipole_e_Å": -0.57}, {"state": "the surface after the step", "is": "a minimum", "lengths_Å": {"Mo102–H114": 2.0, "Mo102–H113": 1.98, "H113–H114": 0.8}, "bonded_neighbours_Å": {"Mo102": "C107 1.91, C111 1.96, C109 2.04, C103 2.05, H113 1.98, H114 2.00, O98 2.43", "H113": "H114 0.80, Mo102 1.98", "H114": "H113 0.80, Mo102 2.00"}, "bader_charges_e": {"Mo102": 1.38, "H113": -0.03, "H114": 0.01}, "gap_eV": {"r²SCAN+rVV10": 3.12, "HSE06-D3(BJ)": 3.89}, "band_edges_from_the_vacuum_eV": {"r²SCAN+rVV10": {"highest_filled": -5.87, "lowest_empty": -2.75}, "HSE06-D3(BJ)": {"highest_filled": -6.27, "lowest_empty": -2.38}}, "dipole_e_Å": -0.67}, {"state": "the products together on the surface", "bonded_neighbours_Å": {"Mo102": "C107 1.91, C111 1.96, C109 2.04, C103 2.05, H113 1.98, H114 2.00, O98 2.42", "C103": "O104 1.14, Mo102 2.05", "H113": "H114 0.79, Mo102 1.98", "H114": "H113 0.79, Mo102 2.00"}, "bader_charges_e": {"Mo102": 1.38, "C103": 0.92, "H113": -0.03, "H114": 0.01}, "gap_eV": {"r²SCAN+rVV10": 3.14, "HSE06-D3(BJ)": 3.91}, "dipole_e_Å": -0.72}], "notes_on_the_results": {"doubts": ["Its saddle is DFT's version of a proposed path's top, and wasn't joined to the reactants and the product, so a higher one may lie on the way."]}}], "rates": {"about": "Rates are by transition-state theory, from each named method's energies on r²SCAN+rVV10's structures, with a value for each temperature. The spread is the range of the methods' logarithms. rev-vdW-DF2 and optB88-vdW are close kin, so their agreement shows little. Gases are ideal, with their translation, rigid rotation, symmetry number and spin. Calculated vibrations are r²SCAN+rVV10's harmonic ones, of the whole molecule and of the surface's light atoms that it engages. A small imaginary one counts as real, and any under 50 cm⁻¹ is raised to that. Every site is taken to cover 0.2 nm², to match the calculated one, to ignore its neighbours and to trap each molecule that strikes it while it's empty. Desorption follows from that by detailed balance. “At once” marks a constant over kT/h, about 10¹³ s⁻¹, where this theory fails and no spread is given. A reaction's rate is how fast an unreacted site is converted for good, if that were its only reaction. A product can fall back until its by-product leaves, or until a further step uses it up, which is assumed to take a second. Only the time that a site spends unreacted is counted, so a rate can exceed that step's. The rate includes the wait for a molecule, so it can't exceed the collisions, and methods that all reach that limit may still differ on the barrier. Tunnelling, other conformers and a weakly bound molecule's free gliding are left out, so the spread isn't the whole error. These are single steps on an ideal face, and not rates of growth.", "celsius": [150, 250, 350, 450], "gas_pressure_Pa": 10, "log10_collisions_with_a_site_per_second": [5.3, 5.2, 5.2, 5.1], "the_whole_molecule": {"vibrations": "calculated", "entropy_of_adsorption_J_per_mol_K_at_250_C_and_1_bar": -44, "desorption": {"log10_prefactor_per_second_at_250_C": 11.3, "arrhenius_activation_energy_eV_at_250_C": {"rev-vdW-DF2": 0.03, "optB88-vdW": 0.01, "HSE06-D3(BJ)": 0.01}, "log10_rate_constant_per_second": {"r²SCAN+rVV10": [11.5, 11.5, 11.5, 11.4], "rev-vdW-DF2": [10.9, 11.0, 11.0, 11.0], "optB88-vdW": [11.2, 11.2, 11.2, 11.2], "HSE06-D3(BJ)": [11.1, 11.2, 11.2, 11.2], "ωB97M-V": [11.7, 11.7, 11.6, 11.5], "spread": [0.8, 0.7, 0.6, 0.5]}}, "log10_share_of_sites_taken_if_it_did_not_react": {"r²SCAN+rVV10": [-6.3, -6.3, -6.3, -6.3], "rev-vdW-DF2": [-5.6, -5.8, -5.8, -5.9], "optB88-vdW": [-5.9, -6.0, -6.1, -6.1], "HSE06-D3(BJ)": [-5.8, -5.9, -6.0, -6.0], "ωB97M-V": [-6.5, -6.5, -6.4, -6.4], "spread": [0.9, 0.7, 0.6, 0.5]}}, "reactions": [{"equation": "Mo(CO)₅* + H₂ → Mo(CO)₅(H₂), which leaves the face", "vibrations": "calculated", "over_its_transition_state_from_the_bound_molecule": {"log10_prefactor_per_second_at_250_C": 10.7, "arrhenius_activation_energy_eV_at_250_C": {"r²SCAN+rVV10": 0.43, "rev-vdW-DF2": 0.45, "optB88-vdW": 0.46, "HSE06-D3(BJ)": 0.4, "ωB97M-V": 0.42}, "log10_rate_constant_per_second": {"r²SCAN+rVV10": [5.6, 6.6, 7.2, 7.7], "rev-vdW-DF2": [5.4, 6.4, 7.1, 7.6], "optB88-vdW": [5.2, 6.2, 7.0, 7.5], "HSE06-D3(BJ)": [5.9, 6.8, 7.5, 7.9], "ωB97M-V": [5.7, 6.6, 7.3, 7.8], "spread": [0.7, 0.6, 0.5, 0.4]}}, "log10_reverse_rate_constant_per_second": {"r²SCAN+rVV10": [9.7, 10.4, 10.9, 11.3], "rev-vdW-DF2": [9.7, 10.4, 10.9, 11.3], "optB88-vdW": [10.6, 11.1, 11.5, 11.8], "HSE06-D3(BJ)": [9.2, 10.0, 10.6, 11.0], "ωB97M-V": [9.2, 10.0, 10.6, 11.0], "spread": [1.4, 1.1, 0.9, 0.8]}, "desorption_of_its_by_product": {"log10_prefactor_per_second_at_250_C": 18.1, "arrhenius_activation_energy_eV_at_250_C": {"r²SCAN+rVV10": 0.71, "rev-vdW-DF2": 0.6, "optB88-vdW": 0.85, "HSE06-D3(BJ)": 0.86, "ωB97M-V": 0.7}, "log10_rate_constant_per_second": {"r²SCAN+rVV10": [9.6, 11.3, 12.3, 13.1], "rev-vdW-DF2": [10.8, 12.2, "at once", "at once"], "optB88-vdW": [7.9, 9.8, 11.1, 12.1], "HSE06-D3(BJ)": [7.8, 9.8, 11.1, 12.0], "ωB97M-V": [9.7, 11.4, 12.4, 13.2], "spread": [3.0, 2.4, null, null]}}, "log10_chance_that_a_colliding_molecule_reacts_before_it_leaves": {"r²SCAN+rVV10": [-6.3, -5.0, -4.3, -3.7], "rev-vdW-DF2": [-5.5, -4.6, -3.9, -3.5], "optB88-vdW": [-8.7, -6.3, -4.8, -3.9], "HSE06-D3(BJ)": [-6.6, -4.8, -3.8, -3.3], "ωB97M-V": [-6.2, -5.1, -4.3, -3.8], "spread": [3.2, 1.7, 1.0, 0.6]}, "log10_rate_per_site_per_second_if_it_were_the_only_reaction": {"r²SCAN+rVV10": [-1.0, 0.2, 0.9, 1.4], "rev-vdW-DF2": [-0.3, 0.6, 1.2, 1.7], "optB88-vdW": [-3.5, -1.1, 0.4, 1.2], "HSE06-D3(BJ)": [-1.3, 0.5, 1.3, 1.8], "ωB97M-V": [-0.9, 0.2, 0.9, 1.4], "spread": [3.2, 1.7, 0.9, 0.6]}}, {"equation": "Mo(CO)₅* + H₂ → Mo(CO)₄(H₂)* + CO", "note": "An approximate top stands in for its transition state, so its rate is rough.", "vibrations": "calculated", "over_its_transition_state_from_the_bound_molecule": {"log10_prefactor_per_second_at_250_C": 10.1, "log10_rate_constant_per_second": {"r²SCAN+rVV10": [-3.7, -1.1, 0.7, 2.0], "rev-vdW-DF2": [-4.5, -1.7, 0.2, 1.5], "optB88-vdW": [-4.4, -1.6, 0.3, 1.6], "HSE06-D3(BJ)": [-3.1, -0.6, 1.1, 2.3], "ωB97M-V": [-1.6, 0.7, 2.2, 3.2], "spread": [2.9, 2.4, 2.0, 1.7]}}, "log10_rate_per_site_per_second_if_it_were_the_only_reaction": {"r²SCAN+rVV10": [-10.0, -7.4, -5.6, -4.3], "rev-vdW-DF2": [-10.1, -7.5, -5.7, -4.3], "optB88-vdW": [-10.3, -7.6, -5.8, -4.5], "HSE06-D3(BJ)": [-9.0, -6.5, -4.9, -3.7], "ωB97M-V": [-8.1, -5.8, -4.3, -3.1], "spread": [2.2, 1.8, 1.5, 1.4]}}]}, "notes_on_the_results": {"doubts": ["The fragment is taken as given. By r²SCAN+rVV10 at 250 °C and 10 Pa it forms at 10^-4.7 s⁻¹ for each site.", "D3's coefficients for Mo switch near these structures, by a step of about 0.08 eV for each such atom, so HSE06-D3(BJ)'s values are less sure."]}, "run_times": ["r²SCAN+rVV10 relaxation, with the learned potential PET-MAD choosing the steps, 10 runs (101 to 114 atoms): 63 to 399 s each on 16 vCPUs (AMD EPYC, Intel Xeon).", "r²SCAN+rVV10 single point, with a search for lower electronic states, 15 runs (101 to 114 atoms): 61 to 133 s each on 16 vCPUs (AMD EPYC, Intel Xeon).", "r²SCAN+rVV10 relaxation of a molecule in the DFT code, with the learned potential PET-MAD choosing the steps, 3 runs (2 to 13 atoms): 13 to 478 s each on 8 vCPUs (AMD EPYC, Intel Xeon).", "r²SCAN+rVV10 single point of a molecule in the DFT code, with a search for lower electronic states, 3 runs (2 to 13 atoms): 18 to 254 s each on 8 vCPUs (AMD EPYC, Intel Xeon).", "search for the step's paths with the learned potential PET-MAD and D3(BJ), 2 runs (114 atoms): 1,580 to 5,166 s each on 16 vCPUs (AMD EPYC, Intel Xeon).", "first guesses at the step's saddles with the learned potential PET-MAD and D3(BJ), 2 runs (114 atoms): 399 to 544 s each on 16 vCPUs (AMD EPYC).", "searches for saddles and their ends with a learned potential, and not DFT, 6 runs (114 atoms): 11 to 163 s each on one shared H100.", "turning groups about their bonds, with no energies, 2 runs: 2 to 6 s each on 4 vCPUs (AMD EPYC).", "checks of the proposed structures with the learned potential PET-MAD and D3(BJ), 2 runs (114 atoms): 318 to 479 s each on 8 vCPUs (AMD EPYC, Intel Xeon).", "r²SCAN+rVV10 search for saddles and their ends in the DFT code, with the learned potential PET-MAD choosing the steps (114 atoms): 7,239 s on 16 vCPUs (AMD EPYC).", "search for the lowest product with the learned potential PET-MAD and D3(BJ) (114 atoms): 473 s on 16 vCPUs (Intel Xeon).", "r²SCAN+rVV10 search near a path's top in the DFT code, with the learned potential PET-MAD choosing the steps (114 atoms): 791 s on 16 vCPUs (Intel Xeon).", "rev-vdW-DF2 single point, with a search for lower electronic states, 4 runs (112 to 114 atoms): 36 to 100 s each on 16 vCPUs (AMD EPYC, Intel Xeon).", "optB88-vdW single point, with a search for lower electronic states, 4 runs (112 to 114 atoms): 45 to 162 s each on 16 vCPUs (AMD EPYC, Intel Xeon).", "HSE06-D3(BJ) single point, with a search for lower electronic states, 2 runs (114 atoms): 183 to 213 s each on 16 vCPUs (AMD EPYC).", "ωB97M-V single point, with a search for lower electronic states, 2 runs (114 atoms): 636 to 2,320 s each on 16 vCPUs (AMD EPYC, Intel Xeon).", "anneals by molecular dynamics, and relaxations with a learned potential, and not DFT, 2 runs (101 to 112 atoms): 29 to 89 s each on one shared H100.", "rev-vdW-DF2 single point of a molecule in the DFT code, with a search for lower electronic states, 3 runs (2 to 13 atoms): 10 to 33 s each on 8 vCPUs (AMD EPYC, Intel Xeon).", "optB88-vdW single point of a molecule in the DFT code, with a search for lower electronic states, 3 runs (2 to 13 atoms): 10 to 33 s each on 8 vCPUs (AMD EPYC, Intel Xeon).", "HSE06-D3(BJ) single point of a molecule in the DFT code, with a search for lower electronic states, 2 runs (2 atoms): 9 s each on 8 vCPUs (AMD EPYC).", "ωB97M-V single point of a molecule in the DFT code, with a search for lower electronic states, 2 runs (2 atoms): 25 to 78 s each on 8 vCPUs (AMD EPYC, Intel Xeon).", "HSE06-D3(BJ) single point, with a search for lower electronic states, 2 runs (112 atoms): 18 to 23 s each on one H100.", "ωB97M-V single point, with a search for lower electronic states, 2 runs (112 atoms): 34 to 45 s each on one H100.", "r²SCAN+rVV10 search for saddles and their ends in the DFT code, with the learned potential PET-MAD choosing the steps (114 atoms): 1,336 s on 32 vCPUs (Intel Xeon).", "HSE06-D3(BJ) single point of a molecule in the DFT code, with a search for lower electronic states (13 atoms): 34 s on 16 vCPUs (AMD EPYC).", "ωB97M-V single point of a molecule in the DFT code, with a search for lower electronic states (13 atoms): 273 s on 16 vCPUs (Intel Xeon).", "rev-vdW-DF2 single points on 4 structures in the DFT code, with a search for lower electronic states (114 atoms): 370 s on 16 vCPUs (Intel Xeon).", "optB88-vdW single points on 4 structures in the DFT code, with a search for lower electronic states (114 atoms): 348 s on 16 vCPUs (Intel Xeon).", "HSE06-D3(BJ) single points on 4 structures in the DFT code, with a search for lower electronic states (114 atoms): 1,044 s on 16 vCPUs (Intel Xeon).", "ωB97M-V single points on 4 structures in the DFT code, with a search for lower electronic states (114 atoms): 4,958 s on 16 vCPUs (Intel Xeon).", "r²SCAN+rVV10 force constants by finite differences in the DFT code, 15 runs (101 to 114 atoms): 119 to 1,971 s each on 16 vCPUs (AMD EPYC, Intel Xeon).", "r²SCAN+rVV10 force constants by finite differences in the DFT code, 3 runs (2 to 13 atoms): 25 to 2,332 s each on 8 vCPUs (AMD EPYC, Intel Xeon).", "r²SCAN+rVV10 relaxation, with the learned potential PET-MAD choosing the steps (114 atoms): 207 s on 32 vCPUs (AMD EPYC).", "r²SCAN+rVV10 single point, with a search for lower electronic states (114 atoms): 68 s on 32 vCPUs (AMD EPYC).", "r²SCAN+rVV10 force constants by finite differences in the DFT code (114 atoms): 145 s on 32 vCPUs (AMD EPYC).", "rev-vdW-DF2 single point, with a search for lower electronic states (114 atoms): 38 s on 32 vCPUs (AMD EPYC).", "optB88-vdW single point, with a search for lower electronic states (114 atoms): 86 s on 32 vCPUs (Intel Xeon).", "HSE06-D3(BJ) single point, with a search for lower electronic states (114 atoms): 124 s on 32 vCPUs (AMD EPYC).", "ωB97M-V single point, with a search for lower electronic states (114 atoms): 444 s on 32 vCPUs (AMD EPYC)."]}